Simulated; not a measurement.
{"material": "amorphous Fe₈₂B₁₀Co₈", "nominal_atomic_percent": {"B": 10.0, "Co": 8.0, "Fe": 82.0}, "how_its_cells_were_made": "The learned potential PET-OMat-S 1.0 cooled 4 melts of about 100 atoms (starting temperature 2500 to 3000 K) at 69 to 83 K/ps, with its pressure corrected to DFT's, to 45% of their starting temperature, and then to 300 K in a few ps. VASP, in r²SCAN at one k-point, with collinear spin from a ferromagnetic start, then relaxed each glass's atoms and volume at 0 K. So fast a quench leaves more disorder than a real glass has, and the composition may really crystallise or unmix.", "cell": "Number 2 of 3. One cell's values scatter about the glass's.", "atoms_in_the_cell": {"B": 10, "Co": 8, "Fe": 82}, "structure": {"method": "A learned potential's quench, relaxed in r²SCAN by VASP.", "cubic_cell_side_angstrom": 10.408, "positions_angstrom": {"B": [[8.54, 8.46, 10.03], [9.69, 0.86, 1.31], [1.02, 5.22, 9.49], [4.8, 4.29, 5.58], [5.41, 2.16, 1.0], [10.31, 5.92, 4.27], [2.19, 10.36, 0.09], [7.77, 0.0, 4.84], [0.81, 8.34, 5.14], [5.18, 0.14, 5.9]], "Co": [[0.65, 9.51, 6.87], [3.98, 2.14, 2.87], [9.86, 5.1, 8.33], [4.49, 8.59, 2.37], [8.11, 7.07, 1.47], [2.23, 8.39, 3.42], [8.78, 4.92, 0.31], [1.1, 1.72, 6.61]], "Fe": [[6.45, 8.66, 8.96], [0.71, 4.31, 5.99], [2.9, 10.39, 2.14], [8.42, 0.17, 9.89], [1.15, 10.32, 4.53], [9.01, 3.03, 6.86], [9.05, 9.23, 1.39], [9.27, 2.77, 9.73], [4.79, 8.63, 6.92], [3.25, 3.26, 7.1], [0.59, 4.16, 0.8], [2.33, 2.12, 4.61], [6.04, 6.89, 2.75], [1.76, 6.47, 4.76], [10.15, 0.94, 8.32], [1.31, 6.26, 2.3], [7.55, 9.04, 3.13], [7.58, 0.95, 1.67], [3.62, 6.34, 2.41], [0.28, 9.37, 9.9], [5.85, 3.74, 7.22], [8.05, 2.09, 4.17], [7.44, 1.84, 8.37], [2.57, 5.92, 0.13], [8.12, 5.32, 6.69], [9.06, 4.33, 4.55], [4.75, 7.2, 0.35], [2.94, 4.45, 4.74], [2.64, 3.65, 9.84], [5.28, 0.27, 1.89], [6.23, 2.7, 2.79], [6.63, 8.89, 0.86], [6.8, 3.92, 5.0], [7.46, 4.31, 8.77], [4.95, 4.62, 3.52], [1.15, 1.81, 2.39], [8.17, 6.71, 4.29], [9.52, 5.52, 2.41], [5.06, 2.84, 9.38], [2.03, 5.47, 7.71], [4.19, 9.62, 10.21], [4.62, 2.2, 5.29], [4.85, 4.36, 1.03], [6.58, 5.79, 0.11], [4.04, 5.91, 6.63], [8.38, 6.77, 8.91], [6.04, 6.4, 8.04], [7.14, 3.14, 0.46], [9.09, 8.92, 5.32], [4.96, 0.98, 7.8], [6.16, 8.71, 4.91], [6.06, 0.7, 9.99], [9.24, 2.89, 2.17], [6.05, 0.63, 4.01], [0.78, 9.75, 1.86], [0.79, 1.49, 0.05], [7.54, 7.62, 6.67], [7.05, 9.95, 6.93], [3.01, 0.34, 6.44], [6.04, 6.17, 5.41], [2.39, 9.46, 8.52], [2.38, 7.91, 6.53], [10.13, 6.83, 6.25], [4.09, 7.38, 4.6], [0.84, 3.24, 8.38], [10.35, 2.24, 4.61], [0.82, 4.12, 3.44], [2.62, 1.41, 8.76], [4.4, 5.08, 8.99], [10.11, 7.93, 3.33], [3.59, 7.39, 8.69], [2.36, 8.22, 0.68], [6.79, 1.66, 6.1], [3.47, 1.7, 0.58], [0.9, 7.36, 8.6], [9.16, 0.73, 6.16], [7.31, 4.79, 2.56], [10.31, 6.9, 0.35], [2.72, 3.99, 2.09], [3.87, 10.04, 4.34], [9.43, 0.32, 3.36], [9.05, 9.02, 8.01]]}}, "density": {"method": "The volume that VASP's r²SCAN gave after the learned potential's quench.", "known_error": "Against 31 measured amorphous metals it was 3% high on average, and its root-mean-square error in a change was 9%.", "g_per_cm3": 7.6}}